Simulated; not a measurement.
{"formula": "RbAu(SO4)2", "space_group": "C2/m", "property": "refractive index and optical absorption", "method": {"name": "r²SCAN by independent particles, moved to HSE06's gap, without excitons, local fields, phonons or spin–orbit coupling", "program": "dft", "known_error": "In our tests on 54 crystals with direct gaps over 1.2 eV, it missed the refractive index measured below the gap by 3% on average, while Abbe numbers were about a quarter too high, and absorption near the edge was often only half the measured."}, "notes": ["Local fields, which are strong in a molecule or a molecular ion, would lower the index most along its bonds, and can halve the birefringence. If p, d or f levels of Au form a band edge, spin–orbit coupling mixes them, which can brighten a weak or forbidden transition, though not one that parity forbids, and can shrink the spread between polarisations.", "If this gap lies between the filled and the empty d levels of Au, excitations within that shell can absorb light far below it.", "The onsets share the error of HSE06's gap. In our one test on a compound with trivalent Cu, Ag or Au, the mixed-valent AgO, HSE06's gap was a few tenths of an eV narrower than the measured one, though it often overstates other metals' gaps between d levels.", "Coordinates of k are in the reciprocal axes of the conventional cell.", "The remaining notes are on the crystal's structure and ground state.", "In our tests on compounds of Rh, Ir, Pd, Pt or Au with oxygen or a halogen, the gap in r²SCAN was typically 30 to 50% narrower than HSE06's, which may itself be too wide."], "caution": "Some of these results are doubtful; see the notes after them.", "structure": {"cell": {"a": 10.602, "b": 5.069, "c": 7.338, "beta": 117.9}, "sites": [["Rb", "2a", 0, 0, 0], ["Au", "2d", 0, 0.5, 0.5], ["S", "4i", 0.1971, 0, 0.6603], ["O", "4i", 0.1643, 0, 0.4471], ["O", "4i", 0.3451, 0, 0.8136], ["O", "8j", 0.1284, 0.2391, 0.7108]], "relaxed_in": "r²SCAN", "starting_structure": "a calculated one from the Alexandria database"}, "values": {"refractive_index_at_long_wavelengths": 1.82, "electronic_permittivity": 3.32, "refractive_index_at_589_nm": 1.9, "refractive_index_at_589_nm_by_polarisation": {"at 20° from c": 1.63, "along b": 2.01, "at 48° from a": 2.03}, "birefringence_at_long_wavelengths": 0.309, "birefringence_at_589_nm": 0.395, "abbe_number": 12, "onset_of_direct_absorption_at_1_per_μm_eV": 3.39, "onset_above_band_gap_eV": 0.42, "onset_of_direct_absorption_at_10_per_μm_eV": 3.42, "direct_absorption_at_589_nm_per_μm": 0, "efficiency_of_an_ideal_solar_cell_0.5_μm_thick_by_direct_absorption_percent": 2.1}, "ground_state": {"method": "r²SCAN", "program": "dft", "energy_above_hull_meV_per_atom": 0, "magnetic_order": "none"}, "notes_on_the_results": {"notes": ["Every transition is moved up by 1.25 eV, which makes the least direct gap 2.97 eV, as in HSE06. That is also its band gap, to within 0.02 eV.", "The transition across r²SCAN's least direct gap, at a point near k = (0.04, 0.49, 0.48), is forbidden or nearly so: its Kane energy 2|p|²/m is under 0.01 eV. No transition at that point up to 3.0 eV higher has a mean Kane energy of 1 eV.", "Direct absorption that is under 1 per μm, but can still matter in a thick piece, begins at the least direct gap of 2.97 eV.", "Some polarisation reaches 1 per μm at 3.38 eV, and at 7.53 eV all of them do, a spread of 4.15 eV. The first polarisation lies at 38° from a and the last at 20° from a, 58° apart.", "Up to 10 eV, the mean ε₂, smoothed by 0.1 eV, has peaks of 3.2 at 3.9 eV, 0.92 at 5.3 eV, 2.0 at 6.3 eV and 0.63 at 7.5 eV.", "Sunlight (AM1.5G) offers 2.1 mA/cm² above the band gap of 2.96 eV, of which a film 500 nm thick on a mirror, with no reflection at its front, absorbs 0.9. With only the radiative loss of a perfect absorber with that gap, a film's efficiency would be 2.1%.", "Spin–orbit coupling, which is left out, widens the least direct gap by 0.09 eV, and may move the onsets by as much.", "In hindsight, the test on AgO probably shows no error of HSE06's."]}, "run_times": {"this_property": ["HSE06 single point with band energies (12 atoms, 60 k-points, bands at 8 k-points): 10 s on 16 vCPUs (AMD EPYC).", "r²SCAN single point with independent-particle optics (12 atoms, 108 k-points, 82 bands, k·p interpolation between the k-points): 72 s on 4 vCPUs (Intel Xeon).", "r²SCAN single point with independent-particle optics (12 atoms, 108 k-points, 1 k-point for the optics, 18 empty bands): 23 s on 4 vCPUs (Intel Xeon).", "Together these used 9.0 vCPU-minutes."]}}